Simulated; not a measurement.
{"formula": "Cu2Au2Ge", "space_group": "C2/m", "property": "orbital make-up of the electronic states", "method": {"name": "r²SCAN, with Löwdin's projections of the states", "program": "our DFT code", "known_error": "In our tests on 61 crystals, our DFT code and VASP agreed within 0.05 eV on a centre and 1 point on a share nine times in ten, but another choice of orbitals often changes a share by 10 to 60% of itself, and typically moves a centre by 0.1 eV, or by 0.3 for an early metal's d and 0.7 for a metal's p."}, "notes": ["Our DFT code projects the states on free atoms' orbitals, made orthogonal by Löwdin's method, and our own script averages over energy, so counts and shares are approximate.", "A shell's centre is the mean energy of the middle 80% of its filled states, over all its element's atoms, and its marks are the means around their 10% and 90% points. Its count includes its share of the bonds, so a formally empty shell has one too.", "Energies are from the Fermi level, and states are counted down to −12 eV, or −17 for Ge 4s and Ge 4p. A shell may have gaps between its marks, so its centre is a mean and needn't be a level. Weight in a distant band can pull a mark far out, and the centre too.", "Densities of states are of both spins, and are converged to about 5%, except beside narrow peaks and in dips. Those at the Fermi level are averaged over about 0.1 eV, so beside a steep edge they take in its tail.", "The rest of the states lies in shells that aren't named, such as most elements' outer s, or in no orbital, as between the atoms. Most metals' empty p shells aren't projected on, so their neighbours' counts and shares take in part of that weight.", "These states are calculated without spin–orbit coupling, which would split Au 5d."], "values": {"filled_shells": {"Cu 3d": {"electrons_per_atom": 9.8, "centre_eV": -2.86, "lower_mark_eV": -4.4, "upper_mark_eV": -2.0}, "Au 5d": {"electrons_per_atom": 9.7, "centre_eV": -5.12, "lower_mark_eV": -6.7, "upper_mark_eV": -2.8}, "Ge 4s": {"electrons_per_atom": 1.7, "centre_eV": -8.72, "lower_mark_eV": -11.3, "upper_mark_eV": -1.4}, "Ge 4p": {"electrons_per_atom": 3.2, "centre_eV": -4.45, "lower_mark_eV": -7.6, "upper_mark_eV": -0.8}}, "states_at_the_fermi_level_per_eV_per_atom": 0.26, "mean_states_per_eV_per_atom_in_ranges_from_the_fermi_level": {"−1.5 to 0 eV": 0.36, "−0.3 to 0 eV": 0.26, "0 to 0.3 eV": 0.27, "0 to 1.5 eV": 0.26}, "shares_at_the_fermi_level_percent": {"Ge 4p": 31, "Cu 3d": 14, "Au 5d": 13, "Ge 4s": 6, "the rest": 37}, "states_at_the_fermi_level_per_eV_per_atom_of_its_element": {"Cu 3d": 0.093, "Au 5d": 0.081, "Ge 4s": 0.072, "Ge 4p": 0.39}}, "structure": {"cell": {"a": 7.389, "b": 4.644, "c": 4.753, "beta": 111.9}, "sites": [["Cu", "4i", 0.1877, 0, 0.5657], ["Au", "4i", 0.3904, 0, 0.1933], ["Ge", "2a", 0, 0, 0]], "relaxed_in": "r²SCAN", "starting_structure": "a calculated one from the Alexandria database"}, "ground_state": {"method": "r²SCAN", "program": "our DFT code", "energy_above_hull_meV_per_atom": 134, "magnetic_order": "none"}, "notes_on_the_results": {"notes": ["Within 1.5 eV of the Fermi level the density of states, per eV and atom and averaged over about 0.1 eV, is highest (0.50) at the lower end of that range. Within 1.5 eV of the Fermi level it is lowest (0.24) at +0.70 eV."]}, "run_times": {"this_property": ["Our DFT code, r²SCAN single point with density of states (5 atoms, 648 k-points, 4,335-point k-mesh for the density of states): 21 s on 16 vCPUs (AMD EPYC)."]}}